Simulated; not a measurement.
{"formula": "InGa2As3", "space_group": "Cc", "property": "Seebeck coefficient against doping and temperature", "of": {"carriers": "electrons"}, "method": {"name": "Boltzmann equation at a constant relaxation time, on r²SCAN's bands with spin–orbit coupling and without rVV10", "program": "The DFT code and BoltzTraP2 26.3.1", "known_error": "In our tests on 18 doped crystals with gaps under 1 eV in r²SCAN, it missed 76 measured coefficients by 24 μV/K in the median, and nine in ten by under 100."}, "notes": ["BoltzTraP2 interpolated the bands from 369 k-points that symmetry leaves distinct, and misses further points near the edges by about 1 meV.", "The undoped values hang on the gap, and the coefficient above all on the assumption that electrons and holes have the same relaxation time. At 300 and 600 K they hold only for a perfect crystal, since a real one's defects can outnumber so few carriers. At 300 K the coefficient can be tens of μV/K off, since the sums count no state over 18 kT from the Fermi level.", "Each mass is that of one parabolic band with as many electrons and the same conductivity or Seebeck coefficient. Those are of the electrons alone, and count the undoped crystal's own among them.", "The values without an axis are for grains of all orientations side by side. In so low a symmetry the axes are the conductivity's principal ones, which are found anew at each doping and temperature.", "While one sign of carrier conducts, the coefficient depends on how the relaxation time changes with energy, and not on its length. The second set of values has scattering in proportion to the density of states, which in doped crystals missed measurements by more, nearly always falling short, and sometimes had the wrong sign.", "Doping only moves the Fermi level in the static crystal's bands, which is crude at 10²¹ per cm³. Phonon drag and polarons are left out, and whether the crystal can be so doped or so heated isn't calculated."], "caution": "Some of these results are doubtful; see the notes after them.", "values": {"net_doping_per_cm3": [1e+18, 1e+19, 1e+20, 1e+21], "seebeck_coefficient_microvolt_per_K": {"300 K": [-117, -37, null, null], "600 K": [-197, -75, null, null], "900 K": [-246, -122, null, null]}, "seebeck_coefficient_with_scattering_by_density_of_states_microvolt_per_K": {"300 K": [-67, -6, null, null], "600 K": [-131, -18, null, null], "900 K": [-175, -37, null, null]}, "seebeck_coefficient_by_axis_microvolt_per_K": {"best conducting": {"300 K": [-116, -37, null, null], "600 K": [-197, -75, null, null], "900 K": [-246, -124, null, null]}, "second": {"300 K": [-117, -37, null, null], "600 K": [-197, -75, null, null], "900 K": [-246, -121, null, null]}, "third": {"300 K": [-117, -37, null, null], "600 K": [-197, -75, null, null], "900 K": [-246, -120, null, null]}}, "conductivity_over_relaxation_time_1e18_per_ohm_m_s": {"300 K": [0.54, 3.5, null, null], "600 K": [0.48, 3.4, null, null], "900 K": [0.45, 3.1, null, null]}, "conductivity_over_relaxation_time_by_axis_1e18_per_ohm_m_s": {"best conducting": {"300 K": [0.55, 3.6, null, null], "600 K": [0.49, 3.4, null, null], "900 K": [0.45, 3.2, null, null]}, "second": {"300 K": [0.54, 3.5, null, null], "600 K": [0.48, 3.4, null, null], "900 K": [0.45, 3.1, null, null]}, "third": {"300 K": [0.54, 3.5, null, null], "600 K": [0.47, 3.3, null, null], "900 K": [0.44, 3.1, null, null]}}, "undoped_seebeck_coefficient_microvolt_per_K": {"300 K": -766, "600 K": -364, "900 K": -234}, "undoped_seebeck_coefficient_with_scattering_by_density_of_states_microvolt_per_K": {"300 K": -914, "600 K": -437, "900 K": -278}, "undoped_seebeck_coefficient_by_axis_microvolt_per_K": {"best conducting": {"300 K": -734, "600 K": -353, "900 K": -227}, "second": {"300 K": -773, "600 K": -366, "900 K": -233}, "third": {"300 K": -794, "600 K": -376, "900 K": -241}}, "undoped_conductivity_over_relaxation_time_1e18_per_ohm_m_s": {"300 K": 1.9e-05, "600 K": 0.013, "900 K": 0.14}, "undoped_conductivity_over_relaxation_time_by_axis_1e18_per_ohm_m_s": {"best conducting": {"300 K": 2e-05, "600 K": 0.013, "900 K": 0.15}, "second": {"300 K": 1.9e-05, "600 K": 0.013, "900 K": 0.14}, "third": {"300 K": 1.9e-05, "600 K": 0.013, "900 K": 0.14}}, "undoped_carriers_of_each_sign_per_cm3": {"300 K": 28000000000000.0, "600 K": 2.2e+16, "900 K": 2.9e+17}, "fermi_level_above_the_conduction_band_bottom_eV": {"300 K": [0.07, 0.29, null, null], "600 K": [0.04, 0.28, null, null], "900 K": [-0.01, 0.24, null, null]}, "conductivity_mass_in_electron_masses": {"300 K": [0.052, 0.08, null, null], "600 K": [0.059, 0.083, null, null], "900 K": [0.068, 0.09, null, null]}, "seebeck_mass_in_electron_masses": {"300 K": [0.043, 0.057, null, null], "600 K": [0.047, 0.06, null, null], "900 K": [0.053, 0.071, null, null]}, "highest_power_factor_over_relaxation_time_1e10_W_per_m_K2_s": {"300 K": 0.75, "600 K": 3.0, "900 K": 12}, "doping_at_that_power_factor_per_cm3": {"300 K": 7e+17, "600 K": 4e+19, "900 K": 5e+19}, "seebeck_coefficient_at_that_power_factor_microvolt_per_K": {"300 K": -137, "600 K": -60, "900 K": -112}, "with_a_coefficient_of_at_least_100_microvolt_per_K": {"highest_power_factor_over_relaxation_time_1e10_W_per_m_K2_s": {"600 K": 2.1}, "doping_at_that_power_factor_per_cm3": {"600 K": 3e+18}, "seebeck_coefficient_at_that_power_factor_microvolt_per_K": {"600 K": -130}}, "gap_of_these_bands_eV": 0.56}, "structure": {"cell": {"a": 7.085, "b": 12.295, "c": 7.073, "beta": 109.27}, "sites": [["In", "4a", 0, 0.086, 0], ["Ga", "4a", 0.0003, 0.417, -0.0001], ["Ga", "4a", 0.4992, 0.246, -0.0006], ["As", "4a", 0.364, 0.4071, 0.1102], ["As", "4a", 0.3675, 0.2399, 0.6302], ["As", "4a", 0.3918, 0.0817, 0.1321]], "relaxed_in": "r²SCAN+rVV10", "starting_structure": "a calculated one from the Alexandria database"}, "ground_state": {"method": "r²SCAN+rVV10", "program": "dft", "energy_above_hull_meV_per_atom": 11, "magnetic_order": "none"}, "notes_on_the_results": {"notes": ["The undoped crystal's own electrons and holes change the coefficient by 10 μV/K or more up to 10¹⁸ per cm³ at 900 K, and the second set's often at heavier doping and lower temperature too. Those values hang on the gap, and on giving electrons and holes the same relaxation time. r²SCAN usually makes a gap too narrow. HSE06 gives these bands a gap of 0.91 eV.", "The bands have a gap of 0.56 eV, against a gap of 0.66 eV without spin–orbit coupling.", "Within 0.3 eV of their bottom, the conduction bands have minima at Γ (one valley).", "A null Seebeck coefficient at one doping is where the Fermi level would lie over 0.5 eV beyond the gap, which wasn't calculated.", "The highest power factor is sought among the dopings of 10¹⁷ to 10²¹ per cm³ that give the coefficient the carriers' own sign, and leave the Fermi level within 0.5 eV of the gap. At 600 and 900 K it is still rising at one of those limits. At 600 K its coefficient is under 100 μV/K in size, so the carriers' own conduction of heat would leave a poor thermoelectric.", "The remaining notes are on the crystal's structure and ground state.", "At its size, the gap in r²SCAN+rVV10 is typically 20 to 40% too narrow, by our tests, and can be under half the real one."]}, "run_times": {"this_property": ["r²SCAN single point, 2 runs (12 atoms): 11 s (36 k-points) and 29 s (135 k-points) on 4 vCPUs (AMD EPYC).", "r²SCAN single point with band energies (12 atoms, 100 k-points, bands at 150 k-points): 32 s on 16 vCPUs (AMD EPYC).", "r²SCAN single point with band energies (12 atoms, 100 k-points, bands at 5 k-points): 25 s on 4 vCPUs (AMD EPYC).", "r²SCAN+SOC single point with band energies, 4 runs (12 atoms, 4×4×4 k-mesh): from 51 s (bands at 33 k-points) to 2.7 min (bands at 188 k-points) on 16 vCPUs (AMD EPYC), summing to 6.5 min.", "BoltzTraP2, band interpolation and Boltzmann transport (12 atoms, 12 bands, 369 irreducible k-points): 15 s on 4 vCPUs (AMD EPYC).", "BoltzTraP2, band interpolation and search for valleys (12 atoms, 12 bands, 369 irreducible k-points): 13 s on 4 vCPUs (AMD EPYC).", "Together these used 2.0 vCPU-hours."]}}